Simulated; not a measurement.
{"material": "amorphous Ta₆₀Zr₄₀ oxide", "family": "optical oxide films and glasses", "design": {"base": "Ta", "second": "Zr", "second_percent": 40, "third": null, "third_percent": 0, "fourth": null, "fourth_percent": 0}, "nominal_atomic_percent": {"O": 69.7, "Ta": 18.18, "Zr": 12.12}, "method": "One cell of this glass, which learned potentials quenched from the melt and DFT then relaxed. One cell's values scatter about the glass's. Springs kept the hot anions from pairing. So fast a quench leaves more disorder than a real glass has, and the composition may really crystallise or unmix. VASP then calculated the cells in r²SCAN+rVV10 at one k-point, without spin. A cell counts as relaxed if no force is over 0.15 eV/Å. A learned potential proposes how the ions follow a strain or a field, and directions in which it slides are pinned. That can leave one cell's modulus a fifth too high. The moduli are Voigt's averages, an upper bound. Neighbours are counted within 1.32 times the cation's usual distance to its three nearest anions, and their means are over the cations. The mean bond length averages each kind of bond's median. The formation energy is from the elements' crystals and molecules, whose runs had their own cutoff and k-meshes, with no correction. The electrons' responses are plain r²SCAN's. The spectrum is of independent electrons on a finer mesh, with the empty bands raised by HSE06's shift. Tauc's line is fitted where α is 30,000 to 200,000 per cm, and no gap is given where it ends well below the cells' lowest transitions. The index is at 633 nm, from ε∞ in a finite field, with that spectrum's dispersion.", "check_against_measurements": {"summary": "Against measurements on dense films and bulk glasses of oxides and oxynitrides, this method's mean error, and its root-mean-square error in a change, were: density 1% low and 5% (45 cases); Young's modulus 18% low and 21% (29 cases); index 1% high and 3% (34 cases); dielectric constant κ 3% low and 37% (76 cases); Tauc gap 13% low and 23% (31 cases, and 1 with no value). Over amorphous materials of all sorts, they were 1% high and 2% for 50 bond lengths, and 1% high and 13% for 53 coordination numbers. No formation energy or thermal conductivity was compared.", "properties": {"density": {"bar": "met", "least_change_taken_as_resolved": "12%"}, "Young's modulus": {"bar": "missed, with an error in a change of 21% (23% among films), against a bar of 11% and 64% for predicting no change", "least_change_taken_as_resolved": "26%"}, "refractive index": {"bar": "missed, with an error in a change of 4.1% among films, against a bar of 3.5% and 19% for predicting no change", "least_change_taken_as_resolved": "7%"}, "dielectric constant κ": {"bar": "missed, with an error in a change of 37% (45% among films), against a bar of 15% and 90% for predicting no change", "least_change_taken_as_resolved": "57%"}, "Tauc gap": {"bar": "missed, with an error in a change of 23%, against a bar of 9% and 39% for predicting no change", "least_change_taken_as_resolved": "26%"}, "mean bond length": {"bar": "missed, with an error in a change of 2.7% among films, against a bar of 2% and 22% for predicting no change", "least_change_taken_as_resolved": "4%"}, "mean coordination number": {"bar": "missed, with an error in a change of 13% (15% among films), against a bar of 10% and 69% for predicting no change", "least_change_taken_as_resolved": "17%"}}}, "known_limit": "In the comparison with measurements, five of nine films with much La or Zr had a calculated κ of 1.6 to 1.8 times the measured one, though two of LaLuO₃ had a third too little. So a rise in κ that comes from adding either may not be real.", "atoms_in_the_cell": {"O": 69, "Ta": 18, "Zr": 12}, "density_g_per_cm3": 6.542, "youngs_modulus_gpa": 100.135, "mean_coordination": 5.8, "mean_bond_length_angstrom": 2.021, "formation_energy_ev_per_atom": -3.248, "static_dielectric_constant": 18.65, "refractive_index": 2.084, "tauc_gap_ev": 4.867, "bulk_modulus_gpa": 85.634, "shear_modulus_gpa": 38.363, "electronic_dielectric_constant": 4.177, "hse06_gap_between_levels_at_gamma_ev": 4.832, "failures": [], "structure_from_the_learned_potential": {"cubic_cell_side_angstrom": 11.174, "positions_angstrom": {"O": [[2.591, 0.53, 5.006], [4.16, 2.292, 3.153], [2.991, 10.663, 2.025], [9.652, 2.395, 1.58], [6.436, 1.732, 4.694], [5.85, 4.262, 9.125], [0.798, 6.574, 0.498], [5.044, 11.087, 6.262], [1.646, 3.191, 5.554], [2.287, 5.077, 7.592], [10.892, 11.02, 1.134], [2.676, 6.832, 9.534], [10.051, 8.048, 6.993], [0.746, 9.062, 8.889], [3.761, 8.125, 1.8], [6.484, 4.047, 2.811], [4.099, 2.346, 6.71], [0.242, 0.925, 6.903], [2.562, 2.119, 0.805], [1.467, 9.093, 0.056], [7.208, 9.77, 4.644], [9.242, 5.615, 10.99], [6.526, 5.392, 5.24], [6.833, 3.35, 6.917], [9.501, 1.979, 4.48], [3.982, 8.847, 4.831], [2.778, 4.891, 1.928], [6.408, 9.014, 1.887], [7.24, 9.174, 7.744], [9.557, 10.173, 5.689], [3.392, 3.517, 9.95], [3.098, 6.061, 4.931], [7.369, 6.427, 1.709], [8.043, 3.188, 10.818], [9.234, 8.209, 1.86], [1.703, 9.323, 6.243], [7.617, 0.559, 6.68], [5.499, 2.473, 0.904], [8.291, 4.734, 8.368], [10.885, 3.317, 10.039], [7.439, 1.063, 2.416], [4.314, 8.948, 7.866], [1.693, 2.505, 8.268], [6.396, 10.27, 9.772], [0.151, 5.998, 6.029], [9.022, 10.501, 2.964], [11.055, 6.259, 8.986], [4.589, 8.528, 10.685], [8.029, 7.435, 4.218], [8.969, 1.874, 8.631], [10.866, 4.515, 1.644], [10.546, 3.77, 7.291], [4.692, 5.221, 7.045], [0.781, 1.977, 3.053], [5.244, 6.614, 3.112], [9.996, 8.297, 10.506], [8.037, 6.606, 6.803], [5.901, 6.781, 8.502], [8.944, 4.76, 3.701], [4.682, 5.575, 0.05], [0.546, 0.843, 9.81], [0.735, 4.856, 3.856], [2.791, 0.146, 7.695], [6.334, 1.525, 8.61], [8.756, 11.164, 10.89], [9.777, 10.468, 8.583], [7.051, 7.747, 10.651], [1.743, 7.319, 3.105], [3.406, 11.043, 10.486]], "Ta": [[1.74, 5.085, 5.845], [3.186, 9.603, 0.502], [7.352, 3.168, 9.028], [6.018, 2.288, 2.714], [6.548, 5.314, 7.174], [7.346, 5.616, 3.579], [5.884, 1.603, 6.556], [8.694, 7.334, 0.286], [7.821, 8.942, 3.004], [0.985, 7.408, 9.938], [9.208, 0.536, 1.43], [2.309, 1.674, 6.543], [3.622, 7.433, 3.709], [10.855, 2.234, 8.22], [1.205, 5.763, 2.192], [9.773, 3.84, 0.181], [5.782, 8.619, 9.088], [3.491, 9.94, 6.498]], "Zr": [[11.102, 9.803, 7.041], [8.302, 0.48, 4.742], [10.83, 10.257, 10.358], [2.511, 1.178, 2.964], [3.944, 3.715, 0.694], [8.267, 8.552, 6.125], [3.927, 5.272, 8.899], [5.477, 7.176, 1.004], [9.918, 5.867, 7.434], [7.841, 11.099, 8.685], [10.57, 3.314, 3.461], [2.424, 1.56, 10.035]]}}, "structure_relaxed_by_dft": {"cubic_cell_side_angstrom": 11.146, "positions_angstrom": {"O": [[2.587, 0.513, 4.987], [4.131, 2.293, 3.142], [3.004, 10.613, 2.036], [9.619, 2.401, 1.601], [6.416, 1.745, 4.688], [5.817, 4.249, 9.129], [0.802, 6.574, 0.5], [5.025, 11.058, 6.249], [1.64, 3.184, 5.531], [2.259, 5.072, 7.578], [10.896, 11.014, 1.136], [2.676, 6.827, 9.513], [10.007, 8.038, 6.989], [0.745, 9.049, 8.855], [3.756, 8.084, 1.788], [6.424, 4.037, 2.769], [4.091, 2.34, 6.704], [0.247, 0.928, 6.87], [2.543, 2.106, 0.811], [1.452, 9.083, 0.055], [7.185, 9.742, 4.621], [9.249, 5.603, 10.96], [6.509, 5.356, 5.227], [6.843, 3.334, 6.917], [9.469, 1.993, 4.503], [3.989, 8.822, 4.824], [2.791, 4.906, 1.95], [6.416, 9.018, 1.848], [7.228, 9.143, 7.747], [9.535, 10.152, 5.66], [3.374, 3.507, 9.945], [3.107, 6.039, 4.927], [7.369, 6.418, 1.68], [8.034, 3.187, 10.81], [9.243, 8.181, 1.852], [1.694, 9.289, 6.212], [7.591, 0.539, 6.669], [5.48, 2.412, 0.89], [8.264, 4.739, 8.365], [10.88, 3.298, 10.008], [7.425, 1.024, 2.428], [4.295, 8.926, 7.854], [1.685, 2.517, 8.235], [6.367, 10.263, 9.764], [0.144, 6.024, 6.007], [9.043, 10.469, 2.976], [11.034, 6.236, 8.957], [4.581, 8.499, 10.66], [8.009, 7.406, 4.2], [8.94, 1.877, 8.624], [10.876, 4.498, 1.642], [10.512, 3.775, 7.26], [4.671, 5.154, 7.023], [0.757, 1.963, 3.057], [5.265, 6.597, 3.1], [9.982, 8.28, 10.471], [7.996, 6.602, 6.781], [5.855, 6.755, 8.465], [8.9, 4.739, 3.658], [4.681, 5.546, 0.071], [0.545, 0.845, 9.765], [0.727, 4.863, 3.86], [2.777, 0.15, 7.685], [6.307, 1.528, 8.596], [8.74, 11.126, 10.872], [9.756, 10.451, 8.555], [7.039, 7.719, 10.578], [1.74, 7.329, 3.12], [3.41, 11.02, 10.469]], "Ta": [[1.722, 5.08, 5.822], [3.186, 9.569, 0.496], [7.328, 3.17, 9.028], [5.993, 2.26, 2.71], [6.527, 5.297, 7.165], [7.294, 5.6, 3.553], [5.868, 1.604, 6.554], [8.675, 7.312, 0.275], [7.822, 8.918, 2.979], [0.979, 7.401, 9.91], [9.197, 0.537, 1.441], [2.296, 1.665, 6.517], [3.623, 7.41, 3.698], [10.826, 2.236, 8.198], [1.206, 5.772, 2.196], [9.772, 3.827, 0.188], [5.777, 8.605, 9.061], [3.482, 9.912, 6.473]], "Zr": [[11.076, 9.79, 7.006], [8.278, 0.479, 4.727], [10.808, 10.24, 10.338], [2.49, 1.161, 2.938], [3.941, 3.695, 0.722], [8.234, 8.533, 6.102], [3.898, 5.255, 8.87], [5.467, 7.155, 0.985], [9.886, 5.87, 7.411], [7.824, 11.08, 8.68], [10.538, 3.317, 3.468], [2.426, 1.559, 9.994]]}}, "run_times": ["melt and quench on the learned potential PET-MAD-S 1.6 (with VASP's single points, to correct its pressure), 6 runs (99 atoms): 5,823 to 7,791 s each on 4 vCPUs (AMD EPYC, Intel Xeon).", "r²SCAN+rVV10 relaxation in VASP, 6 runs (99 atoms): 301 to 1,187 s each on 16 vCPUs (AMD EPYC, Intel Xeon).", "r²SCAN response to a field in VASP, 4 runs (99 atoms): 1,424 to 2,601 s each on 16 vCPUs (AMD EPYC, Intel Xeon).", "r²SCAN+rVV10 force constants in VASP, 4 runs (99 atoms): 466 to 764 s each on 16 vCPUs (AMD EPYC, Intel Xeon).", "r²SCAN+rVV10 elastic constants in VASP, 6 runs (99 atoms): 778 to 1,481 s each on 16 vCPUs (AMD EPYC).", "HSE06 levels in VASP, 4 runs (99 atoms): 163 to 409 s each on 16 vCPUs (AMD EPYC, Intel Xeon).", "r²SCAN optical spectrum in VASP, 4 runs (99 atoms): 481 to 1,045 s each on 16 vCPUs (AMD EPYC, Intel Xeon)."]}